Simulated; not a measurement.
{"formula": "C5H9Cl2O3V", "space_group": "C2/c", "property": "magnetic ground state among collinear orders", "method": {"name": "r²SCAN+rVV10", "program": "dft", "known_error": "On insulators without a U in our tests, it told rightly whether a magnet has a net moment or is an antiferromagnet in 124 of 135, missed measured ordered moments by 0.4 μB on average, and gave an order to 9 of 22 that really have none. Its competing phases and elements may have used any of our builds. Put on one zero, their energies agreed within 0.13 meV per atom in nine of ten, but about one magnetic run in fifty ended in another state."}, "notes": ["In a crystal of molecules, the gap in r²SCAN+rVV10 was typically 35 to 45% narrower than by G₀W₀ in our tests."], "structure": {"cell": {"a": 19.335, "b": 7.386, "c": 12.89, "beta": 116.78}, "sites": [["V", "8f", 0.1089, 0.0039, 0.0817], ["H", "8f", 0.0196, 0.4923, 0.1127], ["H", "8f", 0.071, 0.1459, 0.3057], ["H", "8f", 0.0891, 0.4508, 0.0602], ["H", "8f", 0.0808, 0.4611, 0.3519], ["H", "8f", 0.131, 0.3347, 0.7525], ["H", "8f", 0.1959, 0.5008, 0.7503], ["H", "8f", 0.1807, 0.4133, 0.4227], ["H", "8f", 0.2042, 0.0439, 0.4013], ["H", "8f", 0.2316, 0.1954, 0.3176], ["C", "8f", 0.0772, 0.4388, 0.1348], ["C", "8f", 0.1122, 0.2218, 0.2865], ["C", "8f", 0.1387, 0.4793, 0.7454], ["C", "8f", 0.1294, 0.4108, 0.3387], ["C", "8f", 0.1847, 0.1101, 0.3168], ["O", "8f", 0.0773, 0.2471, 0.1609], ["O", "8f", 0.1248, 0.1797, 0.534], ["O", "8f", 0.1694, 0.0256, 0.7318], ["Cl", "8f", 0.0037, 0.117, 0.9024], ["Cl", "8f", 0.1843, 0.1955, 0.0455]], "relaxed_in": "r²SCAN+rVV10", "starting_structure": "a measured one from the Crystallography Open Database"}, "values": {"magnetic_order": "none", "kind_of_order_is_decided_in_this_method": true, "net_moment_μB_per_formula_unit": 0.0}, "ground_state": {"method": "r²SCAN+rVV10", "program": "dft", "energy_above_hull_meV_per_atom": 169}, "notes_on_the_results": {"notes": ["Its volume ends 5% smaller than in the measured structure from which it began. The calculation leaves out thermal and zero-point expansion.", "No moments survive from a start with parallel spins."]}}